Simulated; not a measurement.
{"formula": "MnRhZn6", "space_group": "P-6m2", "property": "orbital make-up of the electronic states", "method": {"name": "r²SCAN, with Löwdin's projections of the states", "program": "our DFT code", "known_error": "In our tests on 61 crystals, our DFT code and VASP agreed within 0.05 eV on a centre and 1 point on a share nine times in ten, but another choice of orbitals often changes a share by 10 to 60% of itself, and typically moves a centre by 0.1 eV, or by 0.3 for an early metal's d and 0.7 for a metal's p."}, "notes": ["Our DFT code projects the states on free atoms' orbitals, made orthogonal by Löwdin's method, and our own script averages over energy, so counts and shares are approximate.", "A shell's centre is the mean energy of the middle 80% of its filled states, over all its element's atoms, and its marks are the means around their 10% and 90% points. Its count includes its share of the bonds, so a formally empty shell has one too.", "In our tests against measurement (in arXiv:1505.05245 and arXiv:2007.11150), r²SCAN put the d states of Zn and Cd 1.6 to 3.2 eV too high.", "Energies are from the Fermi level, and states are counted down to −12 eV, or −17 for Zn 3d. A shell may have gaps between its marks, so its centre is a mean and needn't be a level. Weight in a distant band can pull a mark far out, and the centre too.", "Densities of states are of both spins, and are converged to about 5%, except beside narrow peaks and in dips. Those at the Fermi level are averaged over about 0.1 eV, so beside a steep edge they take in its tail.", "The remaining notes are on the crystal's structure and ground state.", "r²SCAN can give a metal moments that are too large, or that the real one lacks, and can choose the wrong order."], "caution": "Some of these results are doubtful; see the notes after them.", "structure": {"cell": {"a": 5.395, "c": 4.331}, "sites": [["Mn", "1a", 0, 0, 0], ["Rh", "1d", "1/3", "2/3", 0.5], ["Zn", "3j", 0.5004, 0.4996, 0], ["Zn", "3k", 0.8345, 0.1655, 0.5]], "relaxed_in": "r²SCAN", "starting_structure": "a calculated one from the Alexandria database"}, "values": {"filled_shells": {"Mn 3d": {"electrons_per_atom": 5.9, "centre_eV": -3.01, "lower_mark_eV": -4.8, "upper_mark_eV": -1.0}, "Rh 4d": {"electrons_per_atom": 8.8, "centre_eV": -2.53, "lower_mark_eV": -5.0, "upper_mark_eV": -1.0}, "Zn 3d": {"electrons_per_atom": 10.0, "centre_eV": -7.74, "lower_mark_eV": -8.4, "upper_mark_eV": -7.1}}, "states_at_the_fermi_level_per_eV_per_atom": 0.3, "mean_states_per_eV_per_atom_in_ranges_from_the_fermi_level": {"−1.5 to 0 eV": 0.42, "−0.3 to 0 eV": 0.3, "0 to 0.3 eV": 0.28, "0 to 1.5 eV": 0.41}, "shares_at_the_fermi_level_percent": {"Rh 4d": 22, "Mn 3d": 17, "Zn 3d": 2, "the rest": 59}, "states_at_the_fermi_level_per_eV_per_atom_of_its_element": {"Mn 3d": 0.42, "Rh 4d": 0.52, "Zn 3d": 0.008}}, "ground_state": {"method": "r²SCAN", "program": "our DFT code", "energy_above_hull_meV_per_atom": 27, "magnetic_order": "ferromagnetic"}, "notes_on_the_results": {"notes": ["Within 1.5 eV of the Fermi level the density of states, per eV and atom and averaged over about 0.1 eV, is highest (0.69) at +0.80 eV. Within 1.5 eV of the Fermi level it is lowest (0.28) at +0.10 eV.", "The rest of the states lies in shells that aren't named, such as most elements' outer s, or in no orbital, as between the atoms. At the Fermi level it is so large that the named shells are a poor description. Most metals' empty p shells aren't projected on, so their neighbours' counts and shares take in part of that weight."]}, "run_times": {"this_property": ["Our DFT code, r²SCAN single point with density of states (8 atoms, 8×8×8 k-mesh, 2,940-point k-mesh for the density of states, spin-polarised): 50 s on 16 vCPUs (Intel Xeon)."]}}